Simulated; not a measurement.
{"formula": "CsPm3F10", "space_group": "Fm-3m", "property": "effective masses", "method": {"name": "r²SCAN without spin–orbit coupling or phonons, as the bare bands' conductivity masses, averaged over each edge's carriers at 300 K", "program": "Our DFT code and BoltzTraP2 26.3.1"}, "notes": ["The distance to the next band is the least at one k-point, among the states within 0.1 eV of the edge.", "A density-of-states mass gives the effective density of states at 300 K, and can lie under the conductivity mass where a band isn't parabolic.", "Real 4f levels, which are left out, can lie within the gap, and then take the place of a band edge.", "The remaining notes are on the crystal's structure and ground state.", "Pm is calculated as trivalent, with its 4f electrons held in the core, so their moment and levels are left out. Its PAW file is pslibrary's, regenerated with an added f projector that was set by agreement with VASP.", "The gap in r²SCAN is usually too narrow, but the 4f levels that are left out, above all Pr's and Tb's, can really lie inside a wide gap, and make the real one narrower still."], "caution": "Some of these results are doubtful; see the notes after them.", "values": {"electron_mass_mₑ": 1.9, "electron_density_of_states_mass_mₑ": 1.6, "effective_density_of_conduction_states_at_300_K_per_cm3": 4.9e+19, "conduction_bottom_at": "Γ", "distance_to_the_next_conduction_band_eV": 0.78, "hole_mass_mₑ": 37, "hole_density_of_states_mass_mₑ": 27, "effective_density_of_valence_states_at_300_K_per_cm3": 3.5e+21, "valence_top_at": "Γ", "distance_to_the_next_valence_band_eV": 0.0}, "structure": {"cell": {"a": 12.039}, "sites": [["Cs", "8c", 0.25, 0.25, 0.25], ["Pm", "24e", 0.2604, 0, 0], ["F", "32f", 0.391, 0.391, 0.391], ["F", "48h", 0, 0.1652, 0.1652]], "relaxed_in": "r²SCAN", "starting_structure": "a calculated one from the Alexandria database"}, "ground_state": {"method": "r²SCAN", "program": "our DFT code", "energy_above_hull_meV_per_atom": 0, "magnetic_order_without_4f_moments": "none"}, "notes_on_the_results": {"notes": ["Three bands meet at the valence top, to within 5 meV."], "on_the_method": {"known_error": "We have no test on bands as narrow as its holes', whose masses depend strongly on the functional, and whose real carriers often hop as small polarons."}}, "run_times": {"this_property": ["Our DFT code, r²SCAN single point with band energies, 2 runs (28 atoms, 3×3×3 k-mesh, bands at 10 k-points): 13 to 20 s each on 4 vCPUs (Intel Xeon).", "Our DFT code, r²SCAN single point with band energies, 3 runs (28 atoms, 3×3×3 k-mesh): from 13 s (bands at 47 k-points) to 71 s (bands at 320 k-points) on 16 vCPUs (Intel Xeon), summing to 2.4 min.", "BoltzTraP2, band interpolation and Boltzmann transport (28 atoms, 16 bands, 43 irreducible k-points): 6 s on 4 vCPUs (AMD EPYC).", "Together these used 41 vCPU-minutes."]}}